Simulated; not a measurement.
{"formula": "Li4Cu3MnO8", "space_group": "R-3m", "property": "magnetic ground state among collinear orders", "method": {"name": "r²SCAN+U (U = 1.7 eV on Mn)", "program": "dft", "known_error": "On oxides and halides with a U in our tests, it told rightly whether a magnet has a net moment or is an antiferromagnet in 158 of 184, missed measured ordered moments by 0.3 μB on average, and gave an order to 10 of 11 that really have none. Its competing phases and elements may have used any of our builds. Put on one zero, their energies agreed within 0.13 meV per atom in nine of ten, but about one magnetic run in fifty ended in another state."}, "notes": ["The moments are spins alone, and a site's is that within a sphere whose radius is about 0.4 of its atom's shortest bond.", "A label such as O1 counts that element's sites, in the structure's order.", "r²SCAN binds monovalent Cu in oxides too weakly against divalent Cu and the metal, by about 0.1 eV for each Cu atom in our test against measurement. So it makes Cu₂O unstable against CuO and Cu, though the real one is stable."], "caution": "Some of these results are doubtful; see the notes after them.", "structure": {"cell": {"a": 5.798, "c": 14.202}, "sites": [["Li", "3a", 0, 0, 0], ["Li", "9e", 0.5, 0, 0], ["Cu", "9d", 0.5, 0, 0.5], ["Mn", "3b", 0, 0, 0.5], ["O", "6c", 0, 0, 0.2388], ["O", "18h", 0.1565, 0.8435, 0.5768]], "relaxed_in": "r²SCAN+U (U = 1.7 eV on Mn)", "starting_structure": "a calculated one from the Alexandria database"}, "values": {"magnetic_order": "antiferromagnetic", "kind_of_order_is_decided_in_this_method": false, "net_moment_μB_per_formula_unit": 0.0, "site_moments_μB": {"Cu": [0.9, -0.9], "Mn": [2.66, -2.66], "O1": [0.39, -0.39], "O2": [0.23, -0.23]}, "list_of_orders": [{"order": "the ground state's order (spins opposed in none of the Cu–Cu pairs at 2.89 Å, all of the Cu–Mn pairs at 2.89 Å, none of the Cu–Cu pairs at 5.01 Å and all at 5.04 Å)", "energy_meV_per_magnetic_atom": -43}, {"order": "Cu opposed to Mn (spins opposed in none of the Cu–Cu pairs at 2.89 Å, all of the Cu–Mn pairs at 2.89 Å, none of the Cu–Cu pairs at 5.01 Å and none at 5.04 Å)", "energy_meV_per_magnetic_atom": -40}, {"order": "spins opposed in none of the Cu–Cu pairs at 2.89 Å, none of the Cu–Mn pairs at 2.89 Å, none of the Cu–Cu pairs at 5.01 Å and all at 5.04 Å", "energy_meV_per_magnetic_atom": -2.8}, {"order": "parallel spins", "energy_meV_per_magnetic_atom": 0}]}, "ground_state": {"method": "r²SCAN+U", "program": "dft", "energy_above_hull_meV_per_atom": 50}, "notes_on_the_results": {"notes": ["By their coarse meshes of k-points, the list's energies can be several meV off.", "The magnetic order is undecided, since the lowest states are too close to rank with confidence. One of them has a net moment of 2.0 μB per formula unit, and the values are for another. Spins are opposed in all of the Cu–Mn pairs at 2.90 Å.", "This is the lowest state found from 19 collinear starts. The list's distances and energies, per Cu or Mn atom, are from rougher runs with fewer k-points, on the structure relaxed from parallel spins. With the two compared states relaxed and with the full k-points, this state lies 43 meV per Cu or Mn atom below parallel spins. The list leaves out further states, from +10.6 up.", "The Mn ions lie on a symmetry axis and, by a rough count from the net moment, may have their d level partly filled. Uniform strains that split it led to no clearly lower state, but no run started from a Jahn–Teller distortion that alternates from ion to ion. So r²SCAN+U could have missed a gap that needs such a distortion, or an order of the orbitals or charges.", "The electrons with a U may settle in several states, and this is the lowest that a search found in this cell.", "The ground state's Fermi level lies about 0.2 eV above a gap of about 0.7 eV, with 2 electrons between them for every 32 atoms.", "The crystal comes out as a metal with its U, which suits insulators: a U favours moments, and an order of charges or orbitals that would open a gap can be missed."]}}